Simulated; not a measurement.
{"formula": "TiAuGa2", "space_group": "Cmcm", "property": "Bader charges", "method": {"name": "r²SCAN, with Bader's analysis of the density", "program": "our DFT code", "known_error": "In our tests on over 100 crystals, our DFT code's and VASP's mean charges of an element differed by 0.01 e in the median, and by about 0.3 e at most, in perchlorates, where our DFT code's match a calculation with all the electrons."}, "notes": ["A Bader charge is not an oxidation state: in a salt it's usually smaller, and in an alloy it also counts how the atoms share the space.", "Our own script averages the atoms' charges, and gives any maximum of the density on a bond between two like atoms of a non-metal or metalloid to those atoms.", "Electrons between the atoms, as in an electride, count as an atom's unless the density has a maximum there.", "The values leave out spin–orbit coupling."], "values": {"mean_charges_e": {"Ti": 1.21, "Au": -0.87, "Ga": -0.17}, "mean_basin_volumes_Å3": {"Ti": 11.2, "Au": 21.9, "Ga": 16.1}}, "structure": {"cell": {"a": 3.107, "b": 11.802, "c": 7.111}, "sites": [["Ti", "4c", 0, 0.0413, 0.25], ["Au", "4c", 0, 0.7444, 0.25], ["Ga", "8f", 0, 0.3904, 0.0525]], "relaxed_in": "r²SCAN", "starting_structure": "a calculated one from the Alexandria database"}, "ground_state": {"method": "r²SCAN", "program": "our DFT code", "energy_above_hull_meV_per_atom": 75, "magnetic_order": "none"}, "notes_on_the_results": {"notes": ["The remaining notes are on the crystal's structure and ground state.", "The crystal lies 75 meV per atom above another structure of this formula, one from OQMD in space group P4/mmm."]}, "run_times": {"this_property": ["Our DFT code, r²SCAN single point with Bader charges (8 atoms, 875 k-points): 57 s on 4 vCPUs (Intel Xeon)."]}}